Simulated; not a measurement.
{"formula": "SrIrTeO6", "space_group": "P312", "property": "relaxed structure and formation energy", "method": {"name": "r²SCAN", "program": "The DFT code, and the DFT code for spin–orbit coupling, in r²SCAN's locally collinear form", "known_error": "On oxides and halides in our tests, it missed measured formation enthalpies by 0.07 eV per atom and volumes by 1% on average. Its competing phases and elements may have used any of our builds. Put on one zero, their energies agreed within 0.13 meV per atom in nine of ten, but about one magnetic run in fifty ended in another state."}, "notes": ["A learned potential took the relaxation's first steps, and DFT finished it. No distortion of lower symmetry was looked for, except any that an order of spins or orbitals brings, so the crystal may be unstable against one.", "The values with spin–orbit coupling rest on a further run, with no atom moved and the spins started along c. All the others leave it out.", "The hull is built from a list of measured and predicted phases of these elements, in the same method. Most of those were relaxed by a learned potential and then loosely by DFT, which in a few left the potential's cell as it was.", "In our tests the cohesive energies of 22 transition metals missed by 0.4 eV per atom on average, and a compound carries its elements' errors in proportion.", "The formation energy is relative to fcc Sr (ferromagnetic in r²SCAN, unlike the real metal; the moments lower that metal by about 8 meV per Sr atom), fcc Ir, trigonal Te and O₂ molecules.", "Our list of phases has no other structure of this formula, so none was compared.", "Its gap is called direct or indirect in the zone of the magnetic cell, which is twice as large as the crystal's primitive cell and folds its bands.", "The magnetic orders were compared without spin–orbit coupling, which is strong on Ir, and can change which is lowest.", "r²SCAN can choose the wrong magnetic order, or give one to a crystal that really has none."], "caution": "Some of these results are doubtful; see the notes after them.", "structure": {"cell": {"a": 5.256, "c": 5.368}, "sites": [["Sr", "1a", 0, 0, 0], ["Ir", "1d", "1/3", "2/3", 0.5], ["Te", "1f", "2/3", "1/3", 0.5], ["O", "6l", 0.3753, 0.0071, 0.7008]], "relaxed_in": "r²SCAN", "before_relaxation": {"source": "a calculated one, made by putting other elements into a structure from the Materials Project or the Crystallography Open Database and relaxing it with the learned potential PET-OMat", "space_group": "P312", "cell": {"a": 5.329, "c": 5.405}, "sites": [["Sr", "1a", 0, 0, 0], ["Ir", "1d", "1/3", "2/3", 0.5], ["Te", "1f", "2/3", "1/3", 0.5], ["O", "6l", 0.3701, 0.0018, 0.7007]]}}, "values": {"formation_energy_eV_per_atom": -1.597, "energy_above_hull_meV_per_atom": 28, "cohesive_energy_eV_per_atom": 4.73, "band_gap_eV": 0.43, "gap_is_direct": false, "least_direct_gap_eV": 0.52, "density_g_per_cm3": 6.51, "volume_Å3_per_atom": 14.27, "magnetic_order": "antiferromagnetic", "kind_of_order_is_decided_in_this_method": false, "net_moment_μB_per_formula_unit": 0.0, "formation_energy_with_spin_orbit_eV_per_atom": -1.603, "band_gap_with_spin_orbit_eV": 0.42, "dimensions_of_bonding": 3, "is_polar": false, "nearest_neighbours_Å": {"Te–O": 1.95, "Ir–O": 2.0, "Sr–O": 2.53}, "neighbours": {"Sr": "6 O at 2.53 Å [SrO₆ octahedron, angles 84 to 97°]", "Ir": "6 O at 2.00 Å [IrO₆ octahedron, angles 79 to 95°]", "Te": "6 O at 1.95 Å [TeO₆ octahedron, angles 81 to 95°]", "O": "1 Te at 1.95 Å, 1 Ir at 2.00 Å (Te–O–Ir 100°) and 1 Sr at 2.53 Å"}, "lowest_mixture_of_other_formulas": [{"formula": "SrTeO4", "space_group": "Pbcn", "share_of_atoms": 0.667, "formation_energy_eV_per_atom": -1.962, "structure_is_from": "the Materials Project"}, {"formula": "IrO2", "space_group": "P4_2/mnm", "share_of_atoms": 0.333, "formation_energy_eV_per_atom": -0.949, "structure_is_from": "the Materials Project"}], "energy_above_that_mixture_meV_per_atom": 28}, "notes_on_the_results": {"notes": ["Through its 6 O, Sr shares corners with 6 Ir and 6 Te. Through its 6 O, Ir shares edges with 3 Te, and corners with 6 Sr. Through its 6 O, Te shares edges with 3 Ir, and corners with 6 Sr.", "The magnetic order is undecided, since the lowest states are too close to rank with confidence.", "A distortion to a lower symmetry strains the crystal by up to 1.5% and shifts atoms by up to 0.05 Å, which is averaged out in the structure that is given. Before that averaging, Ir has 6 O (2 at 1.95 and 4 at 2.03 Å).", "Spin–orbit coupling changes the gap by at most a third, and on average narrows the direct gaps by under a third of the least one, so the bands are taken not to be inverted by it.", "Without a U, the gap in r²SCAN of a compound with moments on an open d shell can be several times too narrow.", "The two runs' gaps are 0.42 eV with the coupling and 0.45 eV without it. The gap with the coupling is given as it stands, so its difference from the ground state's own gap includes the change of PAW data. The spins' common axis was held where it started, and another may be lower in energy.", "With spin–orbit coupling, Ir's spin density can point many ways within each atom, and r²SCAN has no unique form for that. The run with it takes the locally collinear form, which follows the spin's direction at each point. The gap and Ir's spin can depend strongly on that choice, and on the code. The projected form, which is the DFT code's default and takes only the spin along one axis, tends to give narrower gaps, and the multicollinear form wider ones. None is known to be the most accurate. We haven't tested this form's energies or densities of states against another code."]}, "run_times": {"relaxation_and_ground_state": ["The learned potential PET-MAD, first guess at the structure, which DFT may not use (9 atoms): 13 s on 4 vCPUs (AMD EPYC).", "r²SCAN single point, 13 runs (9 atoms): from 8 s (81 k-points, spin-polarised) to 25 s (150 k-points, spin-polarised, light settings) on 4 vCPUs (AMD EPYC), summing to 3.3 min.", "r²SCAN single point, 13 runs (spin-polarised): from 7 s (18 atoms, 147 k-points, light settings) to 59 s (36 atoms, 96 k-points, light settings) on 16 vCPUs (AMD EPYC), summing to 4.1 min.", "r²SCAN relaxation, 4 runs (spin-polarised): from 12 s (9 atoms, 7×7×7 k-mesh, 5 steps) to 91 s (36 atoms, 40 k-points, 8 steps) on 16 vCPUs (AMD EPYC), summing to 2.9 min.", "r²SCAN single point with band energies, 2 runs (18 atoms, 147 k-points, spin-polarised): 18 s (bands at 10 k-points) and 29 s (bands at 151 k-points) on 16 vCPUs (AMD EPYC).", "r²SCAN single point with band energies (18 atoms, 50 k-points, bands at 10 k-points, spin-polarised): 15 s on 16 vCPUs (Intel Xeon).", "r²SCAN+SOC single point with band energies (18 atoms, 50 k-points, bands at 10 k-points, with a search for the band edges over many further k-points): 66 s on 16 vCPUs (Intel Xeon).", "Together these used 2.7 vCPU-hours."]}}